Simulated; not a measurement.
{"formula": "Ba3Cu17AgP6", "space_group": "C2/m", "property": "orbital make-up of the electronic states", "method": {"name": "r²SCAN, with Löwdin's projections of the states", "program": "our DFT code", "known_error": "In our tests on 61 crystals, our DFT code and VASP agreed within 0.05 eV on a centre and 1 point on a share nine times in ten, but another choice of orbitals often changes a share by 10 to 60% of itself, and typically moves a centre by 0.1 eV, or by 0.3 for an early metal's d and 0.7 for a metal's p."}, "notes": ["Our DFT code projects the states on free atoms' orbitals, made orthogonal by Löwdin's method, and our own script averages over energy, so counts and shares are approximate.", "A shell's centre is the mean energy of the middle 80% of its filled states, over all its element's atoms, and its marks are the means around their 10% and 90% points. Its count includes its share of the bonds, so a formally empty shell has one too.", "Energies are from the Fermi level, and states are counted down to −12 eV, or −17 for Ba 5p and P 3p. A shell may have gaps between its marks, so its centre is a mean and needn't be a level. Weight in a distant band can pull a mark far out, and the centre too.", "Densities of states are of both spins, and are converged to about 5%, except beside narrow peaks and in dips. Those at the Fermi level are averaged over about 0.1 eV, so beside a steep edge they take in its tail.", "The rest of the states lies in shells that aren't named, such as most elements' outer s, or in no orbital, as between the atoms. Most metals' empty p shells aren't projected on, so their neighbours' counts and shares take in part of that weight.", "The empty d shell of Ba is projected on for the shares, and not for the counts.", "The d shell of Ba is wide enough to take in part of the neighbours' states, so its weight at the Fermi level can be too high.", "These states are calculated without spin–orbit coupling, which would split Ba 5p."], "structure": {"cell": {"a": 17.465, "b": 5.783, "c": 10.473, "beta": 123.75}, "sites": [["Ba", "2a", 0, 0, 0], ["Ba", "4i", 0.3373, 0, 0.0128], ["Cu", "2c", 0, 0, 0.5], ["Cu", "4i", 0.1749, 0, 0.4975], ["Cu", "4i", 0.33, 0, 0.4996], ["Cu", "8j", 0.0346, 0.2324, 0.3312], ["Cu", "8j", 0.1482, 0.2302, 0.6694], ["Cu", "8j", 0.1919, 0.2529, 0.3228], ["Ag", "2d", 0, 0.5, 0.5], ["P", "4i", 0.0938, 0, 0.7813], ["P", "4i", 0.237, 0, 0.2089], ["P", "4i", 0.4308, 0, 0.79]], "relaxed_in": "r²SCAN", "starting_structure": "a calculated one from the Materials Project"}, "values": {"filled_shells": {"Ba 5p": {"electrons_per_atom": 6.0, "centre_eV": -13.8, "lower_mark_eV": -14.2, "upper_mark_eV": -12.9}, "Cu 3d": {"electrons_per_atom": 9.8, "centre_eV": -3.12, "lower_mark_eV": -4.6, "upper_mark_eV": -1.8}, "Ag 4d": {"electrons_per_atom": 9.9, "centre_eV": -4.96, "lower_mark_eV": -5.9, "upper_mark_eV": -2.9}, "P 3p": {"electrons_per_atom": 4.4, "centre_eV": -3.59, "lower_mark_eV": -6.1, "upper_mark_eV": -0.7}}, "states_at_the_fermi_level_per_eV_per_atom": 0.24, "mean_states_per_eV_per_atom_in_ranges_from_the_fermi_level": {"−1.5 to 0 eV": 0.45, "−0.3 to 0 eV": 0.35, "0 to 0.3 eV": 0.19, "0 to 1.5 eV": 0.24}, "shares_at_the_fermi_level_percent": {"P 3p": 30, "Cu 3d": 25, "Ba 5d": 10, "the rest": 35}, "states_at_the_fermi_level_per_eV_per_atom_of_its_element": {"Ba 5d": 0.2, "Cu 3d": 0.095, "Ag 4d": 0.02, "P 3p": 0.32}}, "ground_state": {"method": "r²SCAN", "program": "our DFT code", "energy_above_hull_meV_per_atom": 2, "magnetic_order": "none"}, "notes_on_the_results": {"notes": ["Within 1.5 eV of the Fermi level the density of states, per eV and atom and averaged over about 0.1 eV, is highest (0.67) at the lower end of that range. Within 1.5 eV of the Fermi level it is lowest (0.18) at +0.35 eV."]}, "run_times": {"this_property": ["Our DFT code, r²SCAN single point with density of states, 2 runs (27 atoms, 7×7×7 k-mesh, 13×13×13 k-mesh for the density of states): 12 to 14 min each on 16 vCPUs (Intel Xeon).", "Of these, the runs added for the analysis of the shells (methods run: r²SCAN) used 3.3 vCPU-hours.", "Of these, the runs added for the analysis of the Fermi level (methods run: r²SCAN) used 3.7 vCPU-hours.", "A calculation may also rest on runs that weren't added for it."]}}